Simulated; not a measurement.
{"material": "amorphous SiO₂/largely crystalline HfO₂ with an oxide layer of 75% Sr and 25% Y", "family": "dipole layers between amorphous silica and largely crystalline hafnia", "design": {"dopant": "Y", "codopant": "Sr", "share": 75}, "added_cations_1e14_per_cm2": {"Sr": 5.44, "Y": 1.81}, "method": "Learned potentials made this structure. NEP89 quenched the two films, and PET-MAD relaxed them, and then, with every mass set to 25 u, melted the middle of the stack at 5000 K, held it at 3200 K for 4.5 ps, cooled it to 1400 K in 9 ps and then to 100 K, and relaxed it. r²SCAN at 500 eV (PAW, Γ point, dipole correction) then relaxed it for up to 12 steps, towards 0.12 eV/Å. Atoms tagged 0 stayed where the potentials put them, and those tagged 2 moved as one body. The undoped stacks' and crystalline oxides' values were calculated beforehand in the DFT code, with the same PAW files. A threshold shift is the vacuum step of a blank, which is the same stack with a layer of HfO₂, less this stack's.", "check_against_measurements": "This method missed its check: for six elements, differences between mean shifts were 0.32 V off, where 0.25 was allowed and predicting no change gives 0.44. That supports a large change's direction, and not its size. The other quantities are unchecked. Measured with Sr alone, in other stacks: the most negative of five caps of unknown dose (Kirsch et al., Applied Physics Letters, 2008), whose shifts were 0.25 to 0.6 V in size (Sivasubramani et al., VLSI Symposium 2007). Measured with Y alone, in other stacks: −0.14 V for 0.1 nm of its oxide, and −0.22 V for 0.7 nm (Zheng et al., IEEE Transactions on Electron Devices, 2022).", "limits": "There is no silicon channel, gate metal or fixed charge, and the layer was put at the interface by hand. The potentials have no explicit long-range electrostatics. PET-MAD's energies favour large dipoles more than r²SCAN's do, so it probably exaggerates differences between layers. The slab's free faces can set its gap. The melt's height is fixed by an assumed volume for each oxide, which the added thickness mostly repeats.", "note": "This is one small glass. Its step scatters from glass to glass by 0.6 to 1.2 V, depending on the layer, so only the mean of many is a prediction. A state's shares are as the DFT code divides it among the atoms, and another division would give other shares.", "zero_of_the_shifts": "The blank only adds HfO₂ to HfO₂, which should shift nothing, yet its vacuum step lies 0.26 ± 0.05 V from that of the stack with no layer, for an unknown cause. So the zero of these shifts is unsure by about that much, and those from the blank were mostly more negative than the measured ones.", "threshold_shift_of_all_cells_V": {"mean": -1.021, "standard_error": 0.069, "cells": 126, "mean_from_the_stack_with_no_layer": -0.76}, "r2SCAN": {"vacuum_step_hafnia_less_silica_eV": -1.164, "slab_gap_eV": 3.42, "highest_filled_state_shares": {"O": 0.94, "Si": 0.04, "Hf": 0.0, "Sr": 0.02, "Y": 0.0}, "lowest_empty_state_shares": {"O": 0.4, "Si": 0.0, "Hf": 0.59, "Sr": 0.0, "Y": 0.0}, "threshold_shift_V": -0.454, "largest_force_left_eV_per_angstrom": 0.079, "dopants": {"Sr": {"effective_coordination_number": 5.28, "oxygen_bond_angstrom": 2.548, "share_of_its_oxygens_on_Si": 0.77, "share_of_its_oxygens_on_Hf": 0.5}, "Y": {"effective_coordination_number": 5.56, "oxygen_bond_angstrom": 2.257, "share_of_its_oxygens_on_Si": 0.58, "share_of_its_oxygens_on_Hf": 0.67}}, "Si_O_Si_bridges": 35, "oxygens_on_one_Si": 27, "O_O_bonds": 0}, "structure_from_the_learned_potentials": {"cell_angstrom": [10.5, 10.5, 29.0], "elements": "O O O O O O Si Si O Si Si O Si Si O O O Si O O O O O Si O Si O O O O O O Si O O Si Si Si O Si O O O O Si O O O Si O O Si Si Si O Si O O O Si O Si O O O Si O O O Si O O O Hf O Hf O O Hf O O O O O Hf Hf O O O O O O Hf O Hf O O O O Hf O O O O O O Hf Hf Hf Hf O O Hf O O O Hf Hf O O O Hf O O O Hf Hf Hf O Hf O O O Hf Hf O O Hf O O O O O Hf O O O Sr O Sr O Sr Sr Y O Sr O O O Sr Y", "tags": "01001011010111000000111110000110010111011001010100001110001000111111111121122112221212221211211211112221111212112222212221212222212112111211211111111111111111111", "positions_angstrom": [[6.141, 8.973, 7.297], [7.89, 3.39, 10.746], [9.391, 1.949, 9.057], [10.166, 5.298, 6.251], [0.96, 7.89, 9.954], [6.963, 2.756, 8.41], [8.332, 3.237, 9.245], [5.284, 2.617, 16.465], [1.742, 6.793, 5.479], [4.474, 8.586, 13.311], [8.683, 5.002, 6.857], [8.717, 0.21, 11.072], [9.03, 4.78, 14.145], [6.799, 9.549, 19.144], [5.403, 3.307, 6.452], [3.148, 7.397, 7.656], [1.824, 9.548, 7.98], [3.17, 6.574, 6.251], [3.683, 3.306, 8.43], [4.172, 9.455, 9.046], [3.984, 9.212, 11.779], [8.407, 3.267, 14.354], [0.673, 9.025, 12.421], [3.835, 3.711, 12.031], [3.358, 7.842, 14.125], [0.199, 6.823, 6.001], [8.494, 9.266, 6.573], [4.538, 7.1, 5.523], [6.724, 8.22, 5.002], [3.538, 2.227, 11.475], [4.982, 3.749, 13.173], [7.877, 6.436, 6.636], [0.592, 8.653, 8.567], [2.411, 4.225, 12.66], [10.077, 9.801, 9.05], [9.035, 0.416, 9.512], [0.36, 7.752, 11.504], [4.793, 8.725, 10.422], [7.638, 0.006, 8.811], [8.368, 6.664, 16.562], [5.679, 7.55, 13.055], [3.407, 5.007, 6.503], [8.854, 4.558, 8.43], [1.162, 6.528, 12.249], [5.357, 8.448, 5.94], [10.473, 4.522, 13.466], [4.016, 9.436, 6.282], [8.127, 10.225, 18.481], [8.147, 7.855, 5.791], [7.968, 3.675, 6.172], [6.979, 1.038, 6.464], [7.304, 10.127, 7.285], [3.676, 0.128, 15.2], [5.256, 5.752, 9.935], [6.356, 9.163, 10.745], [4.506, 4.257, 7.418], [0.11, 7.644, 7.403], [5.345, 5.358, 8.332], [9.286, 7.388, 11.413], [3.329, 9.028, 7.73], [9.567, 7.525, 5.023], [6.842, 2.643, 6.8], [4.501, 7.19, 10.118], [7.712, 9.168, 12.942], [4.87, 9.938, 14.224], [7.302, 10.2, 11.779], [6.697, 6.075, 10.596], [6.787, 2.53, 20.095], [4.456, 4.63, 10.796], [1.409, 5.34, 13.309], [9.274, 0.585, 16.106], [2.308, 0.38, 14.369], [10.307, 3.608, 23.996], [4.897, 6.701, 19.758], [1.637, 0.071, 18.338], [10.305, 10.299, 22.471], [5.056, 9.18, 22.184], [1.7, 2.73, 18.183], [6.785, 4.006, 18.644], [5.055, 6.458, 21.984], [5.056, 3.929, 22.174], [6.804, 3.609, 23.994], [3.416, 9.625, 16.433], [8.555, 9.184, 22.178], [5.032, 1.324, 19.894], [6.805, 5.047, 22.465], [10.308, 6.415, 23.936], [10.303, 1.165, 23.948], [3.398, 2.574, 20.054], [1.554, 9.179, 22.179], [10.18, 5.269, 20.18], [10.161, 7.823, 19.799], [1.555, 7.706, 23.568], [3.365, 0.049, 20.258], [3.325, 3.996, 18.574], [8.556, 3.934, 22.182], [4.115, 1.615, 15.72], [1.622, 7.989, 18.108], [8.506, 2.784, 18.279], [8.624, 1.413, 19.901], [5.063, 1.208, 21.987], [8.555, 6.461, 21.982], [3.302, 8.855, 23.998], [6.819, 0.033, 20.461], [3.282, 5.342, 20.27], [6.534, 3.835, 16.593], [8.477, 2.311, 16.208], [1.555, 2.46, 23.573], [8.612, 6.602, 19.902], [5.055, 7.708, 23.571], [1.62, 5.236, 18.332], [3.953, 3.858, 16.542], [10.308, 5.045, 22.465], [3.306, 6.412, 23.94], [1.56, 6.456, 21.982], [10.304, 8.856, 23.995], [3.305, 10.293, 22.47], [3.277, 9.165, 18.414], [6.805, 6.415, 23.939], [6.806, 8.857, 23.997], [8.556, 1.213, 21.987], [1.616, 1.361, 19.817], [1.557, 3.927, 22.178], [10.238, 0.092, 20.274], [3.307, 3.606, 23.995], [3.306, 5.045, 22.465], [8.555, 7.711, 23.567], [5.057, 2.461, 23.569], [3.308, 1.164, 23.939], [0.032, 3.893, 18.39], [1.552, 1.206, 21.99], [6.898, 7.976, 19.545], [3.223, 7.874, 20.155], [6.806, 10.299, 22.472], [7.453, 7.106, 12.106], [10.362, 2.545, 19.937], [5.09, 5.101, 18.539], [8.556, 2.461, 23.573], [5.372, 10.102, 18.571], [8.368, 5.694, 18.005], [6.81, 1.166, 23.947], [5.15, 2.448, 18.162], [10.219, 3.45, 16.495], [1.536, 6.755, 19.737], [7.916, 5.426, 13.135], [4.5, 7.558, 18.014], [6.547, 1.519, 16.014], [2.004, 0.405, 12.032], [6.922, 7.158, 16.117], [4.844, 1.761, 9.578], [9.334, 7.954, 16.79], [4.629, 6.232, 15.783], [1.924, 3.027, 15.41], [10.294, 9.384, 18.196], [1.869, 5.691, 14.79], [1.225, 8.284, 14.825], [6.494, 1.044, 12.08], [9.118, 5.738, 15.436], [6.914, 5.366, 20.29], [7.301, 9.637, 15.439], [6.944, 3.125, 12.64]]}, "structure_after_r2SCAN": {"cell_angstrom": [10.5, 10.5, 29.0], "elements": "O O O O O O Si Si O Si Si O Si Si O O O Si O O O O O Si O Si O O O O O O Si O O Si Si Si O Si O O O O Si O O O Si O O Si Si Si O Si O O O Si O Si O O O Si O O O Si O O O Hf O Hf O O Hf O O O O O Hf Hf O O O O O O Hf O Hf O O O O Hf O O O O O O Hf Hf Hf Hf O O Hf O O O Hf Hf O O O Hf O O O Hf Hf Hf O Hf O O O Hf Hf O O Hf O O O O O Hf O O O Sr O Sr O Sr Sr Y O Sr O O O Sr Y", "tags": "01001011010111000000111110000110010111011001010100001110001000111111111121122112221212221211211211112221111212112222212221212222212112111211211111111111111111111", "positions_angstrom": [[6.141, 8.973, 7.297], [7.88, 3.379, 10.744], [9.391, 1.949, 9.057], [10.166, 5.298, 6.251], [0.996, 7.924, 9.945], [6.963, 2.756, 8.41], [8.335, 3.24, 9.249], [5.195, 2.64, 16.102], [1.742, 6.793, 5.479], [4.409, 8.472, 13.193], [8.683, 5.002, 6.857], [8.703, 0.191, 11.055], [8.997, 4.746, 13.84], [6.574, 9.651, 18.746], [5.403, 3.307, 6.452], [3.148, 7.397, 7.656], [1.824, 9.548, 7.98], [3.17, 6.574, 6.251], [3.683, 3.306, 8.43], [4.172, 9.455, 9.046], [3.941, 9.136, 11.696], [8.407, 3.224, 14.052], [0.714, 8.969, 12.455], [3.836, 3.632, 11.962], [3.327, 7.644, 13.96], [0.199, 6.823, 6.001], [8.494, 9.266, 6.573], [4.538, 7.1, 5.523], [6.724, 8.22, 5.002], [3.672, 2.141, 11.397], [4.817, 3.749, 13.26], [7.877, 6.436, 6.636], [0.592, 8.653, 8.567], [2.331, 4.121, 12.318], [10.077, 9.801, 9.05], [9.037, 0.42, 9.504], [0.403, 7.742, 11.492], [4.787, 8.661, 10.379], [7.638, 0.006, 8.811], [8.346, 6.674, 16.18], [5.652, 7.479, 12.918], [3.407, 5.007, 6.503], [8.854, 4.558, 8.43], [1.243, 6.484, 12.088], [5.357, 8.448, 5.94], [10.391, 4.49, 13.082], [4.016, 9.436, 6.282], [7.883, 10.293, 18.041], [8.147, 7.855, 5.791], [7.968, 3.675, 6.172], [6.979, 1.038, 6.464], [7.304, 10.127, 7.285], [3.544, 0.128, 14.916], [5.32, 5.732, 9.914], [6.353, 9.104, 10.669], [4.506, 4.257, 7.418], [0.11, 7.644, 7.403], [5.345, 5.358, 8.332], [9.329, 7.369, 11.41], [3.329, 9.028, 7.73], [9.567, 7.525, 5.023], [6.842, 2.643, 6.8], [4.478, 7.121, 10.104], [7.659, 9.156, 12.865], [4.773, 9.838, 14.083], [7.262, 10.176, 11.693], [6.786, 6.147, 10.425], [6.623, 2.681, 19.796], [4.694, 4.531, 10.831], [1.376, 5.212, 13.048], [9.286, 0.568, 15.924], [2.321, 0.624, 14.002], [10.1, 3.769, 23.59], [4.703, 6.794, 19.337], [1.467, 0.218, 17.952], [10.099, 10.46, 22.065], [4.849, 9.342, 21.777], [1.454, 2.885, 17.817], [6.595, 4.083, 18.265], [4.848, 6.62, 21.578], [4.85, 4.09, 21.768], [6.597, 3.77, 23.588], [3.029, 9.59, 16.031], [8.349, 9.345, 21.772], [4.844, 1.446, 19.496], [6.599, 5.208, 22.058], [10.101, 6.576, 23.53], [10.097, 1.326, 23.542], [3.241, 2.712, 19.561], [1.348, 9.34, 21.773], [9.998, 5.43, 19.83], [9.942, 7.979, 19.377], [1.348, 7.868, 23.162], [3.165, 0.203, 19.877], [3.058, 4.171, 18.16], [8.35, 4.095, 21.776], [4.064, 1.492, 15.614], [1.404, 8.106, 17.69], [8.291, 2.852, 17.882], [8.417, 1.538, 19.515], [4.856, 1.369, 21.581], [8.349, 6.622, 21.575], [3.096, 9.016, 23.592], [6.616, 0.151, 20.045], [3.047, 5.485, 19.863], [6.337, 3.96, 16.184], [8.422, 2.273, 15.885], [1.349, 2.621, 23.166], [8.426, 6.744, 19.51], [4.848, 7.869, 23.165], [1.366, 5.395, 17.926], [3.788, 3.786, 16.244], [10.101, 5.206, 22.059], [3.099, 6.573, 23.534], [1.353, 6.617, 21.576], [10.097, 9.017, 23.589], [3.099, 10.454, 22.064], [3.074, 9.257, 18.04], [6.598, 6.576, 23.533], [6.599, 9.018, 23.59], [8.35, 1.374, 21.581], [1.408, 1.512, 19.41], [1.351, 4.088, 21.772], [10.034, 0.244, 19.851], [3.1, 3.767, 23.589], [3.1, 5.206, 22.059], [8.348, 7.872, 23.16], [4.85, 2.622, 23.163], [3.101, 1.325, 23.533], [-0.224, 4.056, 18.015], [1.345, 1.368, 21.584], [6.69, 8.086, 19.157], [3.009, 8.004, 19.751], [6.599, 10.46, 22.066], [7.461, 7.115, 11.992], [10.129, 2.707, 19.558], [4.884, 5.155, 18.167], [8.349, 2.622, 23.167], [5.139, 10.177, 18.18], [8.362, 5.725, 17.621], [6.603, 1.327, 23.541], [5.247, 2.448, 17.778], [10.053, 3.507, 16.133], [1.303, 6.903, 19.347], [7.78, 5.373, 12.952], [4.312, 7.646, 17.622], [6.5, 1.636, 15.505], [1.954, 0.348, 11.772], [6.882, 7.104, 15.749], [4.892, 1.69, 9.494], [9.246, 8.005, 16.39], [4.74, 5.924, 15.219], [1.79, 2.854, 15.167], [10.101, 9.572, 17.724], [1.824, 5.433, 14.557], [1.234, 7.903, 14.906], [6.413, 1.001, 11.935], [9.172, 5.79, 15.069], [6.723, 5.504, 19.866], [7.188, 9.593, 15.243], [6.78, 3.08, 12.557]]}, "run_times": ["melt and quench of 2 cells with the learned potential PET-MAD, 64 runs (161 atoms): 2,506 to 7,075 s each on 4 vCPUs (AMD EPYC, Intel Xeon).", "r²SCAN relaxation, 128 runs (161 atoms): 135 to 1,122 s each on 16 vCPUs (AMD EPYC, Intel Xeon).", "HSE06 single point, 4 runs (161 atoms): 545 to 1,214 s each on 16 vCPUs (AMD EPYC, Intel Xeon)."]}